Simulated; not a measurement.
{"formula": "Ag2NiNpO6", "space_group": "R-3", "property": "Bader charges", "method": {"name": "r²SCAN+U (U = 2.4 eV on Ni and 1 eV on Np), with Bader's analysis of the density", "program": "our DFT code", "known_error": "In our tests on over 100 crystals, our DFT code's and VASP's mean charges of an element differed by 0.01 e in the median, and by about 0.3 e at most, in perchlorates, where our DFT code's match a calculation with all the electrons."}, "notes": ["A Bader charge is not an oxidation state: in a salt it's usually smaller, and in an alloy it also counts how the atoms share the space.", "Our own script averages the atoms' charges, and gives any maximum of the density on a bond between two like atoms of a non-metal or metalloid to those atoms.", "Electrons between the atoms, as in an electride, count as an atom's unless the density has a maximum there.", "The values leave out spin–orbit coupling.", "The remaining notes are on the crystal's structure and ground state.", "The ground state's moments on neptunium are the spins alone, without the orbital moments that spin–orbit coupling brings. The real moments on neptunium, and their order, may be quite different, or they may vanish.", "r²SCAN+U can choose the wrong magnetic order, or give one to a crystal that really has none."], "caution": "The crystal's structure or ground state is in some doubt; see the notes after the results.", "values": {"mean_charges_e": {"Ag": 0.83, "Ni": 1.44, "Np": 2.88, "O": -1.0}, "mean_basin_volumes_Å3": {"Ag": 16.0, "Ni": 8.3, "Np": 12.8, "O": 11.4}}, "structure": {"cell": {"a": 5.504, "c": 13.892}, "sites": [["Ag", "6c", 0, 0, 0.2509], ["Ni", "3a", 0, 0, 0], ["Np", "3b", 0, 0, 0.5], ["O", "18f", 0.0026, 0.4101, 0.2505]], "relaxed_in": "r²SCAN+U (U = 2.4 eV on Ni and 1 eV on Np)", "starting_structure": "a calculated one from the Alexandria database"}, "ground_state": {"method": "r²SCAN+U", "program": "our DFT code", "energy_above_hull_meV_per_atom": 130, "magnetic_order": "ferromagnetic"}, "notes_on_the_results": {"notes": ["The remaining notes are on the crystal's structure and ground state.", "The crystal comes out as a metal with its U, which suits insulators: a U favours moments, and an order of charges or orbitals that would open a gap can be missed."]}, "run_times": {"this_property": ["Our DFT code, r²SCAN+U single point with Bader charges (10 atoms, 1,024 k-points, spin-polarised): 28 s on 16 vCPUs (AMD EPYC)."]}}